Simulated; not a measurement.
{"formula": "C10H19Cl2N5O2", "space_group": "P2_1", "property": "refractive index and optical absorption", "method": {"name": "r²SCAN+rVV10 by independent particles, moved to HSE06's gap, without excitons, local fields, phonons or spin–orbit coupling", "program": "dft", "known_error": "In our tests on three crystals of molecules or rare-gas atoms the refractive index was 6 to 9% too high, partly because their relaxed cells are denser than the measured ones."}, "notes": ["The onsets rest on HSE06's gap, which is too narrow in such crystals, and leave out excitons, which lower a real edge and so take back much of that error, or reverse it. In our two tests, that gap lay 0.3 and 0.4 eV above the measured edge of absorption.", "Coordinates of k are in the reciprocal axes of the conventional cell.", "The remaining notes are on the crystal's structure and ground state.", "In a crystal of molecules, the gap in r²SCAN+rVV10 was typically 35 to 45% narrower than by G₀W₀ in our tests."], "values": {"refractive_index_at_long_wavelengths": 1.63, "electronic_permittivity": 2.67, "refractive_index_at_589_nm": 1.65, "refractive_index_at_589_nm_by_polarisation": {"at 16° from a": 1.63, "along b": 1.65, "at 32° from c": 1.69}, "birefringence_at_long_wavelengths": 0.059, "birefringence_at_589_nm": 0.061, "abbe_number": 44, "onset_of_direct_absorption_at_1_per_μm_eV": 5.82, "onset_above_band_gap_eV": 0.0, "onset_of_direct_absorption_at_10_per_μm_eV": 5.86, "direct_absorption_at_589_nm_per_μm": 0, "efficiency_of_an_ideal_solar_cell_0.5_μm_thick_by_direct_absorption_percent": 0.0}, "structure": {"cell": {"a": 7.462, "b": 7.329, "c": 13.774, "beta": 105.79}, "sites": [["C", "2a", 0.0245, 0, 0.1529], ["C", "2a", 0.1191, 0.3546, 0.8726], ["C", "2a", 0.1566, 0.2171, 0.814], ["C", "2a", 0.2098, 0.5443, 0.4378], ["C", "2a", 0.2222, 0.9274, 0.1628], ["C", "2a", 0.2602, 0.605, 0.2059], ["C", "2a", 0.279, 0.5787, 0.5506], ["C", "2a", 0.292, 0.3998, 0.608], ["C", "2a", 0.2962, 0.4576, 0.2864], ["C", "2a", 0.3438, 0.182, 0.967], ["H", "2a", 0.008, 0.6076, 0.9041], ["H", "2a", 0.0212, 0.0616, 0.2246], ["H", "2a", 0.0128, 0.6453, 0.563], ["H", "2a", 0.0945, 0.1817, 0.7361], ["H", "2a", 0.1389, 0.8258, 0.542], ["H", "2a", 0.1564, 0.3328, 0.5918], ["H", "2a", 0.1913, 0.7274, 0.6566], ["H", "2a", 0.1701, 0.374, 0.2708], ["H", "2a", 0.2341, 0.8755, 0.0906], ["H", "2a", 0.2425, 0.4079, 0.0305], ["H", "2a", 0.2875, 0.8108, 0.309], ["H", "2a", 0.3228, 0.0377, 0.1874], ["H", "2a", 0.3421, 0.4253, 0.6888], ["H", "2a", 0.3416, -0.01, 0.8525], ["H", "2a", 0.3879, 0.3085, 0.5849], ["H", "2a", 0.4142, 0.6468, 0.5692], ["H", "2a", 0.4085, 0.3724, 0.2744], ["H", "2a", 0.4512, 0.1332, 0.0312], ["H", "2a", 0.4779, 0.5189, 0.4325], ["O", "2a", 0.0416, 0.5342, 0.3961], ["O", "2a", 0.2235, 0.5592, 0.1159], ["N", "2a", 0.1448, 0.7027, 0.5793], ["N", "2a", 0.238, 0.3286, 0.9675], ["N", "2a", 0.2702, 0.7791, 0.235], ["N", "2a", 0.2959, 0.1134, 0.8743], ["N", "2a", 0.3423, 0.5186, 0.39], ["Cl", "2a", 0.2498, 0.0068, 0.438], ["Cl", "2a", 0.3594, 0.7318, 0.805]], "relaxed_in": "r²SCAN+rVV10", "starting_structure": "a measured one from the Crystallography Open Database"}, "ground_state": {"method": "r²SCAN+rVV10", "program": "dft", "energy_above_hull_meV_per_atom": 134, "magnetic_order": "none"}, "notes_on_the_results": {"notes": ["Every transition is moved up by 0.97 eV, which makes the least direct gap 5.82 eV, as in HSE06. That is also its band gap, to within 0.02 eV.", "The transition across r²SCAN+rVV10's least direct gap, at the zone-boundary point k = (0.5, 0, −0.5), is weak: its Kane energy 2|p|²/m is 0.05 eV, as a mean over polarisations. The first transition at that point whose mean Kane energy is 1 eV or more lies 0.73 eV higher. But absorption is strong just above that gap, so the transition across the least direct gap doesn't describe the edge.", "Some polarisation reaches 1 per μm at 5.82 eV, and at 6.04 eV all of them do, a spread of 0.23 eV. The first polarisation lies at 45° from c and the last at 30° from a, 89° apart.", "Up to 13 eV, the mean ε₂, smoothed by 0.1 eV, has peaks of 2.4 at 6.9 eV, 1.6 at 8.3 eV, 2.8 at 9.5 eV and 2.5 at 12.2 eV."]}, "run_times": {"this_property": ["HSE06 single point with band energies (76 atoms, 12 k-points, bands at 7 k-points): 72 s on 32 vCPUs (Intel Xeon).", "r²SCAN+rVV10 single point with independent-particle optics (76 atoms, 24 k-points, 289 bands, k·p interpolation between the k-points): 45 s on 16 vCPUs (AMD EPYC).", "r²SCAN+rVV10 single point with independent-particle optics (76 atoms, 24 k-points, 1 k-point for the optics, 121 empty bands): 77 s on 16 vCPUs (Intel Xeon).", "Together these used 71 vCPU-minutes."]}}